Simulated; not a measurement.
{"film": "amorphous InGaZnO₄ (cooled at 3 K/ps)", "defect": "one added H", "method": "Plane-wave PAW DFT in VASP 6.6.1, with the potentials In_d, Ga_d_GW, Zn, O and H, at 450 eV, in a periodic amorphous cell of about 72 metal atoms, made self-consistent at the one k-point (¼, ¼, ¼). Each run begins with a rough one in PBEsol, which in a charged cell gives a BRMIX warning, as it starts from neutral atoms. Every run is a single point at a structure that r²SCAN relaxed in our DFT code, in a cell that a learned potential had quenched. A defect's structure is a minimum from a search about one site. It needn't be the lowest there, nor its charge the stable one. The cell has one defect for about 100 O, and a uniform background cancels any charge. Its O are matched to the perfect film's by the least movement, which also names any vacant site, and a distance from the defect is from the nearest of that site and its H. r²SCAN and LAK are meta-GGAs, and HSE06 is a screened hybrid. A hyperfine coupling, as ESR or ENDOR sees it, is between the cell's one unpaired electron and a nucleus, with the atoms at rest, scalar relativity and no spin–orbit coupling. It has an isotropic (Fermi contact) part and a dipolar one, and its principal values include both. The core's polarisation is included for O, and left out for the metals. The nuclear g-factors are 5.586 for ¹H, −0.758 for ¹⁷O, 1.231 for ¹¹⁵In, 1.344 for ⁶⁹Ga and 0.350 for ⁶⁷Zn, from PySCF's table. An atom's spin is that within its own sphere, so the atoms' spins add up to less than one, and H's small sphere holds only about 37% of a neutral H atom's. The spread is the share of the atoms over which the spin lies, by the participation ratio of their spins' sizes. The pattern's standard deviation is that in field of all the ESR lines together, resolved splittings included, from the couplings of all the cell's In, Ga and H, taken as those isotopes, over all directions, at a g of 2 and in a much greater field. It isn't one line's width, and where one nucleus gives most of it, ESR may see separate lines. In, Ga and Zn count as bonded to O within 2.65, 2.35 and 2.5 Å, and to H within 2.45, 2.2 and 2.25, and H to O within 1.3.", "film's_making": "The film is modelled by 8 cubic, periodic and stoichiometric cells of 168 atoms, with no surface and no hydrogen of their own. A learned potential cooled each from a melt, at 3 K/ps from 1,900 to 700 K, at no pressure. r²SCAN relaxed the cells to zero pressure, though a cube keeps a shear stress of about 1 GPa, and aged them: it put a vacancy (neutral, and +2) or a proton at each O, or a hydride beside each metal atom, relaxed, undid that and relaxed again, and kept any form that was over 0.04 eV lower with no O–O or metal–metal bond. A wider search can still find lower ones. A sputtered or ALD film isn't made so, and its structure may differ.", "known_errors": "Such a form is almost never the stable one, and many sites have none. Of about 2,100, 99% lay over the mean of the two neighbouring charges in HSE06, and a neutral H atom by 1.7 to 3.2 eV. In eight small radicals in r²SCAN, each element's largest principal values were on average within 3% of those of PySCF with all electrons. In another, whose spin lies in a p orbital of O, r²SCAN's isotropic part there was 50% too large, and HSE06's 4%. At a Zn with spin in its d shell, the core's term that is left out can exceed the isotropic coupling. In six defects' cells in r²SCAN, four k-points moved the largest isotropic coupling by at most 3%, though in three the gap closed, so a larger cell, which wasn't tried, might not hold the electron so. LAK's and HSE06's values are at r²SCAN's structure, and would differ at their own. No second code has repeated a film.", "lab_check": "Against the largest principal values at ten nuclei, of interstitial Zn in ZnSe, H in CaF₂, muonium in MgO and the radicals ZnH, GaO and InO, HSE06's median miss was 5%, with eight within 30%, which passes our bars of 15% and three quarters. r²SCAN's was 5%, and LAK's 6%. But the only Ga and In among them, in GaO and InO, were 46 and 68% too small in HSE06, 30 and 44% in r²SCAN, and 10 and 12% in LAK. We found no measured coupling of a vacancy, or in a film.", "series": "Hyperfine couplings: added H atoms in amorphous InGaZnO₄ (cooled at 3 K/ps)", "cell": {"name": "cell 3, site 115", "atoms_with_no_defect": "In24 Ga24 Zn24 O96", "side_Å": 12.85, "film's_density_g/cm³": 5.88}, "charge": "0", "hydrogen_is": "H on metal", "about_this_form": ["This form is a minimum in r²SCAN, but not in HSE06. Relaxing it in HSE06 in our DFT code led to another structure, with a move of 1.2 Å and a formation energy about 1.8 eV lower, whose highest electron lies in the conduction band. All values here, HSE06's included, are at r²SCAN's structure."], "electrons": "one fewer than O²⁻, OH⁻, H⁻ and H₂ need, as with a neutral H atom or a hole on O", "spin's_spread": {"r²SCAN": 0.032, "LAK": 0.033, "HSE06": 0.028}, "atom_with_the_most_spin_in_its_sphere": {"r²SCAN": "H 168", "LAK": "H 168", "HSE06": "H 168"}, "nuclei,_which_are_any_H_and_the_atoms_with_the_most_spin_or_contact_density": [{"nucleus": "¹H of atom 168", "neighbours_(and_how_many_O_each_metal_has)": "In at 2.02 Å (5 O), Ga at 2.13 Å (5 O); nearest O at 2.24 and 2.34 Å", "spin_in_s,_p_and_d": {"r²SCAN": "0.280 0.001 0.000", "LAK": "0.281 0.001 0.000", "HSE06": "0.294 0.001 0.000"}, "isotropic_coupling_MHz": {"r²SCAN": 1087, "LAK": 1082, "HSE06": 1121}, "principal_values_MHz": {"r²SCAN": [1082, 1085, 1094], "LAK": [1076, 1080, 1089], "HSE06": [1116, 1120, 1129]}}, {"nucleus": "¹⁷O of atom 115", "neighbours_(and_how_many_O_each_metal_has)": "Ga at 1.87 Å (4 O), Ga at 1.98 Å (5 O), In at 2.16 Å (5 O)", "from_the_defect_Å": 2.53, "in_the_perfect_film": "Ga at 1.86 Å (4 O), Ga at 1.97 Å (5 O), In at 2.12 Å (5 O)", "moved_from_there_Å": 0.15, "spin_in_s,_p_and_d": {"r²SCAN": "0.002 0.078 0.000", "LAK": "0.002 0.080 0.000", "HSE06": "0.002 0.077 0.000"}, "isotropic_coupling_MHz": {"r²SCAN": -10.4, "HSE06": -9.2}, "principal_values_MHz": {"r²SCAN": [4.8, 5.2, -41.2], "LAK": [0.1, 0.7, -43.8], "HSE06": [5.8, 6.2, -39.5]}}, {"nucleus": "¹⁷O of atom 155", "neighbours_(and_how_many_O_each_metal_has)": "Ga at 1.94 Å (5 O), Ga at 1.99 Å (5 O), Zn at 2.06 Å (4 O), In at 2.22 Å (6 O); H at 2.24 Å", "from_the_defect_Å": 2.24, "in_the_perfect_film": "Ga at 1.84 Å (4 O), Ga at 1.86 Å (4 O), In at 2.24 Å (6 O)", "moved_from_there_Å": 0.79, "spin_in_s,_p_and_d": {"r²SCAN": "0.002 0.072 0.000", "LAK": "0.003 0.078 0.000", "HSE06": "0.002 0.069 0.000"}, "isotropic_coupling_MHz": {"r²SCAN": -16.4, "HSE06": -15.1}, "principal_values_MHz": {"r²SCAN": [-2.0, -2.1, -45.0], "LAK": [-5.9, -5.9, -50.1], "HSE06": [-1.1, -1.3, -42.9]}}, {"nucleus": "¹¹⁵In of atom 2", "neighbours": "O at 2.05, 2.16, 2.18, 2.27 and 2.32 Å; H at 2.02 Å; nearest metal Ga at 3.06 Å", "from_the_defect_Å": 2.02, "in_the_perfect_film": "O at 2.08, 2.12, 2.18, 2.23 and 2.39 Å; nearest metal Ga at 3.08 Å", "moved_from_there_Å": 0.04, "spin_in_s,_p_and_d": {"r²SCAN": "-0.008 0.002 0.017", "LAK": "-0.007 0.002 0.017", "HSE06": "-0.007 0.003 0.018"}, "isotropic_coupling_MHz": {"r²SCAN": -235, "LAK": -197, "HSE06": -210}, "principal_values_MHz": {"r²SCAN": [-204, -248, -253], "LAK": [-165, -210, -214], "HSE06": [-173, -227, -231]}}, {"nucleus": "⁶⁷Zn of atom 61", "neighbours": "O at 1.86, 1.92, 2.06 and 2.08 Å; nearest metal Ga at 2.83 Å", "from_the_defect_Å": 4.13, "in_the_perfect_film": "O at 1.86, 1.96, 2.02 and 2.08 Å; nearest metal Ga at 2.83 Å", "moved_from_there_Å": 0.61, "spin_in_s,_p_and_d": {"r²SCAN": "0.000 0.003 0.005", "LAK": "0.000 0.003 0.006", "HSE06": "0.000 0.002 0.003"}, "isotropic_coupling_MHz": {"r²SCAN": -1.4, "LAK": -2.0, "HSE06": -0.2}, "principal_values_MHz": {"r²SCAN": [0.4, -1.6, -3.1], "LAK": [0.0, -2.2, -3.8], "HSE06": [-0.5, 1.2, -1.3]}}, {"nucleus": "¹¹⁵In of atom 15", "neighbours": "O at 2.14, 2.15, 2.18, 2.22, 2.31 and 2.52 Å; nearest metal Zn at 3.03 Å", "from_the_defect_Å": 2.76, "in_the_perfect_film": "O at 2.05, 2.07, 2.24, 2.29, 2.34 and 2.56 Å; nearest metal Ga at 3.21 Å", "moved_from_there_Å": 0.24, "spin_in_s,_p_and_d": {"r²SCAN": "-0.002 -0.002 0.000", "LAK": "-0.002 -0.002 -0.001", "HSE06": "-0.002 -0.002 0.000"}, "isotropic_coupling_MHz": {"r²SCAN": -39.3, "LAK": -39.9, "HSE06": -41.6}, "principal_values_MHz": {"r²SCAN": [-38.3, -39.1, -40.5], "LAK": [-39.0, -39.7, -41.2], "HSE06": [-40.6, -41.3, -42.8]}}, {"nucleus": "⁶⁹Ga of atom 34", "neighbours": "O at 1.83, 1.91, 1.91, 1.99 and 2.13 Å; H at 2.13 Å; nearest metal Ga at 2.89 Å", "from_the_defect_Å": 2.13, "in_the_perfect_film": "O at 1.83, 1.86, 1.86 and 1.88 Å; nearest metal Ga at 3.01 Å", "moved_from_there_Å": 0.51, "spin_in_s,_p_and_d": {"r²SCAN": "-0.004 -0.005 0.007", "LAK": "-0.004 -0.005 0.006", "HSE06": "-0.004 -0.004 0.007"}, "isotropic_coupling_MHz": {"r²SCAN": -79.1, "LAK": -73.1, "HSE06": -73.2}, "principal_values_MHz": {"r²SCAN": [-74.4, -81.3, -81.6], "LAK": [-68.3, -75.3, -75.7], "HSE06": [-67.7, -75.7, -76.2]}}, {"nucleus": "¹¹⁵In of atom 8", "neighbours": "O at 2.05, 2.11, 2.17, 2.18 and 2.25 Å; nearest metal Zn at 3.09 Å", "from_the_defect_Å": 4.02, "in_the_perfect_film": "O at 2.05, 2.11, 2.16, 2.17 and 2.26 Å; nearest metal Zn at 3.07 Å", "moved_from_there_Å": 0.04, "spin_in_s,_p_and_d": {"r²SCAN": "-0.001 0.000 0.001", "LAK": "-0.001 0.000 0.000", "HSE06": "-0.001 0.000 0.000"}, "isotropic_coupling_MHz": {"r²SCAN": -22.0, "LAK": -25.0, "HSE06": -19.9}, "principal_values_MHz": {"r²SCAN": [-20.9, -22.3, -22.7], "LAK": [-24.0, -25.5, -25.6], "HSE06": [-18.9, -20.2]}}], "ESR_pattern's_standard_deviation_mT": {"whole": {"r²SCAN": 31.6, "LAK": 28.7, "HSE06": 30.2}, "without_the_nucleus_that_adds_most": {"r²SCAN": 20.4, "LAK": 20.3, "HSE06": 20.9}}, "run_times": ["r²SCAN single point with spin, and hyperfine couplings, in VASP (169 atoms): 2,122 s on 16 vCPUs (Intel Xeon).", "LAK single point with spin, and hyperfine couplings, in VASP (169 atoms): 3,065 s on 16 vCPUs (AMD EPYC).", "HSE06 single point with spin, and hyperfine couplings, in VASP (169 atoms): 4,861 s on 32 vCPUs (AMD EPYC)."]}